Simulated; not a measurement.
{"material": "BaZr₀.₂₅Hf₀.₇₅O₃/LaSc₀.₂₅Y₀.₇₅O₃ on LaInO₃(001)", "family": "junctions of perovskite oxides", "design": {"substrate": "LaInO3", "face": "001", "first": "BaZr0.25Hf0.75O3", "second": "LaSc0.25Y0.75O3"}, "junction": "BaZr₀.₂₅Hf₀.₇₅O₃/LaSc₀.₂₅Y₀.₇₅O₃ on LaInO₃(001)", "structure": "perovskite", "substrate": "LaInO₃", "face": "(001)", "method": {"program": "dft", "version": "0.2.0 for most permittivities and relaxations of superlattices", "settings": "PAW at 520 eV. Each layer is relaxed in r²SCAN as a strained bulk crystal. Its band edges are those of a dielectric-dependent hybrid, which is PBE0 with its share of exact exchange set once to the inverse of the layer's electronic permittivity in r²SCAN. r²SCAN adds the shifts from a finer k-mesh and from spin–orbit coupling. The potentials at the atoms of an r²SCAN superlattice line up the two layers, whose middles are held while the interfaces relax, and the barriers are the mean of its two interfaces'."}, "check_against_measurements": {"summary": "The barrier for holes was compared with five measured junctions (Schafranek et al., 2011; Treske et al., 2015; Baniecki et al., 2017; Kim et al., 2019; Hoffmann et al., 2026), which are too few for a verdict. Two of the five are photoemission values that their authors think 0.3 and 0.4 eV too small, and two more junctions were left out since laboratories disagree. Its mean error was 0.58 eV in a value, more than the measured values' mean size of 0.34 eV, and 0.43 eV in a change between two junctions, which beats predicting no change (0.73 eV) only through one of the five. Two barriers calculated as 1.1 eV were measured as 0.16 and 0.30 eV, and one calculated as −0.54 eV as 0.15 eV. HSE06, which hadn't been chosen beforehand, did better on the same five, with 0.37 eV in a value and 0.16 eV in a change. The barrier for electrons did worse than predicting no change, with a mean error of 1.2 eV on six junctions, whose values were derived from valence offsets and gaps, or from tunnelling fits that their authors call underestimates (Kim et al., 2017 and 2019; Cho et al., 2021). Alloys and the gaps are unchecked.", "properties": {"barrier for holes": {"bar": "missed, with too few cases, an error in a change of 0.43 eV, against a bar of 0.35 and 0.73 for predicting no change, and an error in a value of 0.58 eV, against a bar of 0.17", "least_change_taken_as_resolved": "0.75 eV"}}, "failed": {"barrier for electrons": "an error in a change of 0.83 eV, against a bar of 0.13 and 0.27 for predicting no change"}}, "warnings": "An alloy is one small ordered cell, the interfaces are undoped, and the atoms don't vibrate. Whether a layer could be grown, or would relax its strain, separate or take another structure, is untested. Each bulk layer keeps a centre of inversion, so a ferroelectric is calculated unpolarised. The superlattice's free planes can polarise. In five junctions with a titanate, barring their moves in the plane changed the r²SCAN line-up by up to 0.05 eV. Relaxed in the DFT code's r²SCAN, eleven alloys' lattice constants lay from 0.1% below to 0.8% above the interpolated ones, so an alloy's strains can be out by that much. Two B cations in equal amounts are in rock-salt order, whose gap may be far from a random alloy's. The layers share an AO plane at one interface and a BO₂ plane at the other, and the barriers are the mean of the two. Those planes leave no charge even where the cations' valences differ, so any electron gas is left out.", "definitions": "The barrier for electrons is the second layer's conduction edge less the first's, and that for holes is the first's valence edge less the second's. Of the four methods, the last is the result, and the only one that the check against measurements speaks of. The substrate only sets the lattice in the plane. Strain is positive under tension, against a lattice that in an alloy is interpolated linearly between calculated ones.", "barriers_from_the_first_layer_into_the_second_eV": {"r²SCAN": {"electrons": 1.059, "holes": -0.393}, "HSE06": {"electrons": 1.44, "holes": -0.391}, "dielectric-dependent hybrid": {"electrons": 1.433, "holes": -0.379}, "that hybrid with spin–orbit coupling": {"electrons": 1.508, "holes": -0.387}}, "calculated_alignment": "staggered (type II)", "layers": [{"material": "BaZr₀.₂₅Hf₀.₇₅O₃", "is_an_ordered_model_of_an_alloy": true, "strains_along_the_cell_vectors_in_the_plane_percent": [-1.32, -1.32], "principal_strains_in_the_plane_percent": [-1.32, -1.32], "strain_along_the_growth_percent": 0.77, "mean_bonds_A": {"Zr–O": 2.09, "Hf–O": 2.078}, "mean_B_O_B_angles_degrees": {"in the plane": 173.3, "across the plane": 180.0}, "electronic_permittivity_r2scan": 4.38, "share_of_exact_exchange": 0.228, "orbitals_of_the_edges_r2scan": {"valence": {"O 2p": 0.998}, "conduction": {"Zr 4d": 0.33, "Hf 5d": 0.665}}, "gap_eV": {"r²SCAN": 4.097, "HSE06": 5.086, "dielectric-dependent hybrid": 5.635, "that hybrid with spin–orbit coupling": 5.571}, "structure_before_relaxing_A": {"symbols": ["O", "O", "O", "O", "O", "O", "O", "O", "O", "O", "O", "O", "Zr", "Hf", "Hf", "Hf", "Ba", "Ba", "Ba", "Ba"], "cell": [[5.839, 0.0, 0.0], [0.0, 5.839, 0.0], [0.0, 0.0, 8.434892]], "positions": [[1.313775, 1.605725, -0.21087], [4.233275, 1.313775, 0.21087], [1.605725, 4.525225, -0.21087], [4.525225, 4.233275, 0.21087], [0.291953, 0.0, 2.108723], [2.627547, 2.9195, 2.108723], [1.313775, 1.605725, 4.428316], [4.233275, 1.313775, 4.006576], [1.605725, 4.525225, 4.428316], [4.525225, 4.233275, 4.006576], [-0.291953, 0.0, 6.326169], [3.211453, 2.9195, 6.326169], [0.0, 0.0, 0.0], [2.9195, 2.9195, 0.0], [0.0, 0.0, 4.217446], [2.9195, 2.9195, 4.217446], [2.9195, 0.0, 2.108723], [0.0, 2.9195, 2.108723], [2.9195, 0.0, 6.326169], [0.0, 2.9195, 6.326169]]}, "structure_after_relaxing_A": {"symbols": ["O", "O", "O", "O", "O", "O", "O", "O", "O", "O", "O", "O", "Zr", "Hf", "Hf", "Hf", "Ba", "Ba", "Ba", "Ba"], "cell": [[5.839, 0.0, 0.0], [0.0, 5.839, 0.0], [2e-06, 0.00012, 8.432208]], "positions": [[1.36377, 1.566095, 8.432723], [4.27301, 1.363769, -0.000609], [1.565992, 4.475351, 8.432817], [4.475232, 4.273026, -0.000515], [-0.000617, 1.6e-05, 2.11829], [2.920104, 2.919362, 2.109078], [1.52912, 1.391206, 4.215624], [4.44786, 1.52919, 4.216689], [1.391142, 4.30993, 4.215519], [4.309883, 4.447914, 4.216584], [5.83962, 0.000104, 6.313918], [2.918899, 2.919759, 6.32313], [0.0, -0.0, 0.0], [2.9195, 2.9195, 0.0], [1e-06, 6e-05, 4.216104], [2.919501, 2.91956, 4.216104], [2.919516, 4e-05, 2.114059], [1.6e-05, 2.919502, 2.114057], [2.919486, 8e-05, 6.318149], [-1.3e-05, 2.919618, 6.318151]]}}, {"material": "LaSc₀.₂₅Y₀.₇₅O₃", "is_an_ordered_model_of_an_alloy": true, "strains_along_the_cell_vectors_in_the_plane_percent": [-1.6, -1.6], "principal_strains_in_the_plane_percent": [-1.6, -1.6], "strain_along_the_growth_percent": 2.07, "mean_bonds_A": {"Sc–O": 2.132, "Y–O": 2.243}, "mean_B_O_B_angles_degrees": {"in the plane": 141.6, "across the plane": 141.0}, "electronic_permittivity_r2scan": 4.34, "share_of_exact_exchange": 0.23, "orbitals_of_the_edges_r2scan": {"valence": {"O 2p": 0.934, "Y 4p": 0.008, "La 5p": 0.023, "La 5d": 0.016, "La 4f": 0.009}, "conduction": {"O 2p": 0.024, "Sc 3d": 0.274, "Y 4d": 0.24, "La 5d": 0.098, "La 4f": 0.361}}, "gap_eV": {"r²SCAN": 4.763, "HSE06": 6.135, "dielectric-dependent hybrid": 6.69, "that hybrid with spin–orbit coupling": 6.692}, "structure_before_relaxing_A": {"symbols": ["O", "O", "O", "O", "O", "O", "O", "O", "O", "O", "O", "O", "Sc", "Y", "Y", "Y", "La", "La", "La", "La"], "cell": [[5.839, 0.0, 0.0], [0.0, 5.839, 0.0], [0.0, 0.0, 8.472648]], "positions": [[1.313775, 1.605725, -0.21184], [4.233275, 1.313775, 0.21184], [1.605725, 4.525225, -0.21184], [4.525225, 4.233275, 0.21184], [0.291917, 0.0, 2.118162], [2.627583, 2.9195, 2.118162], [1.313775, 1.605725, 4.448164], [4.233275, 1.313775, 4.024484], [1.605725, 4.525225, 4.448164], [4.525225, 4.233275, 4.024484], [-0.291917, 0.0, 6.354486], [3.211417, 2.9195, 6.354486], [0.0, 0.0, 0.0], [2.9195, 2.9195, 0.0], [0.0, 0.0, 4.236324], [2.9195, 2.9195, 4.236324], [2.9195, 0.0, 2.118162], [0.0, 2.9195, 2.118162], [2.9195, 0.0, 6.354486], [0.0, 2.9195, 6.354486]]}, "structure_after_relaxing_A": {"symbols": ["O", "O", "O", "O", "O", "O", "O", "O", "O", "O", "O", "O", "Sc", "Y", "Y", "Y", "La", "La", "La", "La"], "cell": [[5.839, 0.0, 0.0], [0.0, 5.839, 0.0], [0.041975, -0.045808, 8.564663]], "positions": [[1.16051, 1.662937, 8.05509], [4.158798, 1.133666, 0.518121], [1.722177, 4.659526, 8.046542], [4.720465, 4.130255, 0.509573], [0.710294, 0.265086, 2.064928], [2.221437, 3.194952, 2.134349], [1.166989, 1.748213, 4.92725], [4.084279, 1.120357, 3.629316], [1.796695, 4.672835, 4.935346], [4.713986, 4.044979, 3.637413], [5.170681, -0.310894, 6.499734], [3.659538, 2.598241, 6.430314], [-0.0, -0.0, -0.0], [2.9195, 2.9195, -0.0], [0.020987, -0.022904, 4.282331], [2.940487, 2.896596, 4.282331], [3.032316, -0.263415, 2.075246], [-0.075941, 2.636032, 2.064809], [2.848659, 0.217607, 6.489417], [0.117916, 3.15716, 6.499853]]}}], "superlattice": {"thicknesses_A": {"BaZr₀.₂₅Hf₀.₇₅O₃": 23.2, "LaSc₀.₂₅Y₀.₇₅O₃": 27.8}, "atoms_held": [1, 3, 6, 8, 11, 14, 17, 20, 23, 26, 29, 31, 34, 36, 39, 42, 45, 48, 51, 53, 56, 59, 63, 66, 70, 73, 76, 79, 82, 85, 89, 92, 95, 98, 102, 105, 108, 111, 115, 118], "structure_before_relaxing_A": {"symbols": ["O", "O", "O", "O", "O", "O", "O", "O", "O", "O", "O", "O", "O", "O", "O", "O", "O", "O", "O", "O", "O", "O", "O", "O", "O", "O", "O", "O", "O", "O", "O", "O", "O", "Zr", "Zr", "Zr", "Hf", "Hf", "Hf", "Hf", "Hf", "Hf", "Hf", "Hf", "Ba", "Ba", "Ba", "Ba", "Ba", "Ba", "Ba", "Ba", "Ba", "Ba", "Ba", "O", "O", "O", "O", "O", "O", "O", "O", "O", "O", "O", "O", "O", "O", "O", "O", "O", "O", "O", "O", "O", "O", "O", "O", "O", "O", "O", "O", "O", "O", "O", "O", "O", "O", "O", "O", "O", "O", "O", "Sc", "Sc", "Sc", "Y", "Y", "Y", "Y", "Y", "Y", "Y", "Y", "Y", "Y", "La", "La", "La", "La", "La", "La", "La", "La", "La", "La", "La", "La", "La"], "cell": [[5.839, 0.0, 0.0], [0.0, 5.839, 0.0], [0.136424, -0.148546, 51.023727]], "positions": [[1.363768, 1.565975, 0.000515], [1.36377, 1.566095, 8.432723], [1.363772, 1.566215, 16.864931], [4.273012, 1.363889, 8.431599], [4.273014, 1.364009, 16.863807], [1.56599, 4.475231, 0.000609], [1.565992, 4.475351, 8.432817], [1.565994, 4.475471, 16.865025], [4.475234, 4.273146, 8.431693], [4.475236, 4.273266, 16.863901], [5.838383, 1.6e-05, 2.11829], [5.838385, 0.000136, 10.550498], [5.838387, 0.000256, 18.982706], [2.920104, 2.919362, 2.109078], [2.920106, 2.919482, 10.541286], [2.920108, 2.919602, 18.973494], [1.52912, 1.391206, 4.215624], [1.529122, 1.391326, 12.647832], [1.529124, 1.391446, 21.08004], [4.44786, 1.52919, 4.216689], [4.447862, 1.52931, 12.648897], [4.447864, 1.52943, 21.081105], [1.391142, 4.30993, 4.215519], [1.391144, 4.31005, 12.647727], [1.391146, 4.31017, 21.079935], [4.309883, 4.447914, 4.216584], [4.309885, 4.448034, 12.648792], [4.309887, 4.448154, 21.081], [5.83962, 0.000104, 6.313918], [5.839622, 0.000224, 14.746126], [2.918899, 2.919759, 6.32313], [2.918901, 2.919879, 14.755338], [2.918903, 2.919999, 23.187546], [-0.0, -0.0, -0.0], [5.839002, 0.00012, 8.432208], [5.839004, 0.00024, 16.864416], [2.919502, 2.91962, 8.432208], [2.919504, 2.91974, 16.864416], [5.839001, 6e-05, 4.216104], [5.839003, 0.00018, 12.648312], [5.839005, 0.0003, 21.08052], [2.919501, 2.91956, 4.216104], [2.919503, 2.91968, 12.648312], [2.919505, 2.9198, 21.08052], [2.919516, 4e-05, 2.114059], [2.919518, 0.00016, 10.546267], [2.91952, 0.00028, 18.978475], [5.839016, 2.919502, 2.114057], [5.839018, 2.919622, 10.546265], [5.83902, 2.919742, 18.978473], [2.919486, 8e-05, 6.318149], [2.919488, 0.0002, 14.750357], [5.838987, 2.919618, 6.318151], [5.838989, 2.919738, 14.750359], [5.838991, 2.919858, 23.182567], [1.129034, 1.697623, 24.820165], [1.171009, 1.651815, 33.384828], [1.212984, 1.606007, 41.949491], [4.169297, 1.122544, 25.847859], [4.211272, 1.076736, 34.412522], [4.253247, 1.030928, 42.977185], [4.158798, 1.133666, 0.518121], [1.690701, 4.694212, 24.811617], [1.732676, 4.648404, 33.37628], [1.774651, 4.602596, 41.940943], [4.730964, 4.119133, 25.839311], [4.772939, 4.073325, 34.403974], [4.814914, 4.027517, 42.968637], [4.720465, 4.130255, 0.509573], [0.720793, 0.253964, 27.394666], [0.762768, 0.208156, 35.959329], [0.804743, 0.162348, 44.523992], [2.231936, 3.18383, 27.464087], [2.273911, 3.138022, 36.02875], [2.315886, 3.092214, 44.593413], [1.177488, 1.737091, 30.256988], [1.219463, 1.691283, 38.821651], [1.261438, 1.645475, 47.386314], [4.094778, 1.109235, 28.959054], [4.136753, 1.063427, 37.523717], [4.178728, 1.017619, 46.08838], [1.807194, 4.661713, 30.265084], [1.849169, 4.615905, 38.829747], [1.891144, 4.570097, 47.39441], [4.724485, 4.033857, 28.967151], [4.76646, 3.988049, 37.531814], [4.808435, 3.942241, 46.096477], [5.139205, 5.562792, 23.264809], [5.18118, 5.516984, 31.829472], [5.223155, 5.471176, 40.394135], [5.26513, 5.425368, 48.958798], [3.670037, 2.587119, 31.760052], [3.712012, 2.541311, 40.324715], [3.753987, 2.495503, 48.889378], [5.849499, -0.011122, 25.329738], [5.891474, -0.05693, 33.894401], [5.933449, -0.102738, 42.459064], [2.929999, 2.908378, 25.329738], [2.971974, 2.86257, 33.894401], [3.013949, 2.816762, 42.459064], [2.9195, 2.9195, 0.0], [5.870486, -0.034026, 29.612069], [5.912461, -0.079834, 38.176732], [5.954436, -0.125642, 46.741395], [2.950986, 2.885474, 29.612069], [2.992961, 2.839666, 38.176732], [3.034936, 2.793858, 46.741395], [3.042815, 5.564463, 27.404984], [3.08479, 5.518655, 35.969647], [3.126765, 5.472847, 44.53431], [5.773558, 2.62491, 27.394547], [5.815533, 2.579102, 35.95921], [5.857508, 2.533294, 44.523873], [2.817183, 0.252293, 23.254492], [2.859158, 0.206485, 31.819155], [2.901133, 0.160677, 40.383818], [2.943108, 0.114869, 48.948481], [0.128415, 3.146038, 31.829591], [0.17039, 3.10023, 40.394254], [0.212365, 3.054422, 48.958917]]}, "structure_after_relaxing_A": {"symbols": ["O", "O", "O", "O", "O", "O", "O", "O", "O", "O", "O", "O", "O", "O", "O", "O", "O", "O", "O", "O", "O", "O", "O", "O", "O", "O", "O", "O", "O", "O", "O", "O", "O", "Zr", "Zr", "Zr", "Hf", "Hf", "Hf", "Hf", "Hf", "Hf", "Hf", "Hf", "Ba", "Ba", "Ba", "Ba", "Ba", "Ba", "Ba", "Ba", "Ba", "Ba", "Ba", "O", "O", "O", "O", "O", "O", "O", "O", "O", "O", "O", "O", "O", "O", "O", "O", "O", "O", "O", "O", "O", "O", "O", "O", "O", "O", "O", "O", "O", "O", "O", "O", "O", "O", "O", "O", "O", "O", "O", "Sc", "Sc", "Sc", "Y", "Y", "Y", "Y", "Y", "Y", "Y", "Y", "Y", "Y", "La", "La", "La", "La", "La", "La", "La", "La", "La", "La", "La", "La", "La"], "cell": [[5.839, 0.0, 0.0], [0.0, 5.839, 0.0], [0.136424, -0.148546, 51.023727]], "positions": [[1.129139, 1.673115, -0.488579], [1.36377, 1.566095, 8.432723], [1.361786, 1.564616, 16.850754], [4.273012, 1.363889, 8.431599], [4.281807, 1.377203, 16.899881], [1.658738, 4.706459, -0.51072], [1.565992, 4.475351, 8.432817], [1.560362, 4.473967, 16.826385], [4.475234, 4.273146, 8.431693], [4.462878, 4.282432, 16.892765], [5.993725, 0.030393, 2.090848], [5.838385, 0.000136, 10.550498], [5.911481, -0.042676, 19.001445], [2.758077, 2.941207, 2.183595], [2.920106, 2.919482, 10.541286], [2.825711, 2.924102, 18.976807], [1.520027, 1.381403, 4.311561], [1.529122, 1.391326, 12.647832], [1.631838, 1.269646, 21.24774], [4.424709, 1.493195, 4.181596], [4.447862, 1.52931, 12.648897], [4.527502, 1.601841, 20.909004], [1.388832, 4.309103, 4.311126], [1.391144, 4.31005, 12.647727], [1.334551, 4.256032, 21.218829], [4.332587, 4.418505, 4.181208], [4.309885, 4.448034, 12.648792], [4.182682, 4.557337, 21.076841], [5.797401, 0.000764, 6.319095], [5.839622, 0.000224, 14.746126], [2.952473, 2.92053, 6.345096], [2.918901, 2.919879, 14.755338], [3.153992, 2.66309, 23.112625], [-0.09696, 0.018428, -0.057227], [5.839002, 0.00012, 8.432208], [5.843832, -0.000574, 16.87264], [2.919502, 2.91962, 8.432208], [2.90971, 2.922504, 16.862125], [5.846999, -0.011192, 4.225743], [5.839003, 0.00018, 12.648312], [5.824897, 0.011038, 21.12143], [2.905629, 2.908639, 4.236002], [2.919503, 2.91968, 12.648312], [2.930454, 2.930042, 21.084757], [2.904421, -0.024132, 2.202625], [2.919518, 0.00016, 10.546267], [2.919111, 0.011547, 18.982357], [5.840634, 2.889113, 2.196534], [5.839018, 2.919622, 10.546265], [5.83528, 2.931575, 18.955598], [2.921995, -0.007181, 6.335682], [2.919488, 0.0002, 14.750357], [5.833731, 2.912211, 6.335179], [5.838989, 2.919738, 14.750359], [5.846939, 2.978533, 23.223933], [1.09689, 1.759644, 25.120563], [1.171009, 1.651815, 33.384828], [1.214206, 1.606922, 41.940091], [4.160706, 1.092052, 25.626974], [4.211272, 1.076736, 34.412522], [4.257219, 1.036895, 42.958747], [4.005911, 1.013749, 0.136488], [1.893984, 4.848817, 24.812871], [1.732676, 4.648404, 33.37628], [1.772305, 4.601734, 41.930556], [4.771876, 4.124944, 25.740523], [4.772939, 4.073325, 34.403974], [4.809526, 4.035208, 42.955326], [4.849634, 4.019009, 0.133599], [0.72173, 0.199706, 27.398627], [0.762768, 0.208156, 35.959329], [0.819027, 0.16749, 44.49223], [2.244311, 3.232464, 27.456535], [2.273911, 3.138022, 36.02875], [2.306753, 3.100381, 44.5675], [1.207826, 1.724018, 30.250159], [1.219463, 1.691283, 38.821651], [1.295777, 1.615623, 47.378297], [4.137763, 1.162553, 28.85644], [4.136753, 1.063427, 37.523717], [4.20081, 1.029165, 46.047649], [1.77856, 4.637094, 30.297817], [1.849169, 4.615905, 38.829747], [1.882159, 4.553587, 47.376949], [4.700673, 4.07822, 28.902813], [4.76646, 3.988049, 37.531814], [4.81197, 3.94664, 46.069312], [5.454697, 5.862918, 23.173735], [5.171133, 5.51802, 31.822294], [5.223155, 5.471176, 40.394135], [5.319744, 5.477513, 48.88879], [3.682202, 2.585528, 31.749033], [3.712012, 2.541311, 40.324715], [3.738269, 2.523224, 48.823821], [5.972316, -0.014906, 25.34702], [5.891474, -0.05693, 33.894401], [5.935673, -0.100218, 42.440354], [2.902121, 2.914339, 25.340193], [2.971974, 2.86257, 33.894401], [3.011865, 2.819132, 42.445268], [2.962382, 2.964344, -0.041954], [5.872942, -0.030124, 29.591381], [5.912461, -0.079834, 38.176732], [5.980729, -0.126767, 46.683096], [2.968756, 2.903404, 29.594006], [2.992961, 2.839666, 38.176732], [3.030859, 2.798525, 46.703012], [3.086523, 5.588069, 27.315618], [3.08479, 5.518655, 35.969647], [3.138689, 5.475401, 44.509476], [5.803731, 2.630336, 27.339411], [5.815533, 2.579102, 35.95921], [5.853379, 2.535321, 44.494406], [3.035168, 0.173227, 23.213069], [2.849333, 0.208328, 31.817289], [2.901133, 0.160677, 40.383818], [2.949285, 0.142635, 48.922551], [0.144952, 3.149661, 31.81789], [0.17039, 3.10023, 40.394254], [0.197397, 3.045328, 48.919576]]}}, "run_times": ["r²SCAN relaxation of a strained layer in the DFT code, 4 runs (20 atoms): 68 to 189 s each on 16 vCPUs (Intel Xeon).", "r²SCAN bands and permittivity of a strained layer in the DFT code, 2 runs (20 atoms): 124 to 277 s each on 16 vCPUs (AMD EPYC, Intel Xeon).", "r²SCAN, HSE06, dielectric-dependent hybrid and spin–orbit levels of a strained layer in the DFT code, 2 runs (20 atoms): 240 to 509 s each on 16 vCPUs (AMD EPYC, Intel Xeon).", "r²SCAN relaxation of the superlattice (120 atoms): 876 s on 16 vCPUs (Intel Xeon)."]}